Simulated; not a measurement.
{"material": "amorphous SiO₂/largely crystalline HfO₂ with an oxide layer of 75% V and 25% W", "family": "dipole layers between amorphous silica and largely crystalline hafnia", "design": {"dopant": "W", "codopant": "V", "share": 75}, "added_cations_1e14_per_cm2": {"V": 5.44, "W": 1.81}, "method": "Learned potentials made this structure. NEP89 quenched the two films, and PET-MAD relaxed them, and then, with every mass set to 25 u, melted the middle of the stack at 5000 K, held it at 3200 K for 4.5 ps, cooled it to 1400 K in 9 ps and then to 100 K, and relaxed it. r²SCAN at 500 eV (PAW, Γ point, dipole correction) then relaxed it for up to 12 steps, towards 0.12 eV/Å. Atoms tagged 0 stayed where the potentials put them, and those tagged 2 moved as one body. The undoped stacks' and crystalline oxides' values were calculated beforehand in the DFT code, with the same PAW files. A threshold shift is the vacuum step of a blank, which is the same stack with a layer of HfO₂, less this stack's.", "check_against_measurements": "This method missed its check: for six elements, differences between mean shifts were 0.32 V off, where 0.25 was allowed and predicting no change gives 0.44. That supports a large change's direction, and not its size. The other quantities are unchecked. No measured shift was compared for V. No measured shift was compared for W.", "limits": "There is no silicon channel, gate metal or fixed charge, and the layer was put at the interface by hand. The potentials have no explicit long-range electrostatics. PET-MAD's energies favour large dipoles more than r²SCAN's do, so it probably exaggerates differences between layers. The slab's free faces can set its gap. The melt's height is fixed by an assumed volume for each oxide, which the added thickness mostly repeats.", "note": "This is one small glass. Its step scatters from glass to glass by 0.6 to 1.2 V, depending on the layer, so only the mean of many is a prediction. A state's shares are as the DFT code divides it among the atoms, and another division would give other shares.", "zero_of_the_shifts": "The blank only adds HfO₂ to HfO₂, which should shift nothing, yet its vacuum step lies 0.26 ± 0.05 V from that of the stack with no layer, for an unknown cause. So the zero of these shifts is unsure by about that much, and those from the blank were mostly more negative than the measured ones. This layer's mean shift is negative from the blank and positive from the stack with no layer, so the calculation doesn't show which way it moves a threshold.", "threshold_shift_of_all_cells_V": {"mean": -0.19, "standard_error": 0.072, "cells": 119, "mean_from_the_stack_with_no_layer": 0.081}, "r2SCAN": {"vacuum_step_hafnia_less_silica_eV": -1.665, "slab_gap_eV": 1.977, "highest_filled_state_shares": {"O": 0.95, "Si": 0.0, "Hf": 0.05, "V": 0.0, "W": 0.0}, "lowest_empty_state_shares": {"O": 0.25, "Si": 0.0, "Hf": 0.01, "V": 0.73, "W": 0.01}, "threshold_shift_V": 0.389, "largest_force_left_eV_per_angstrom": 0.115, "dopants": {"V": {"effective_coordination_number": 3.84, "oxygen_bond_angstrom": 1.734, "share_of_its_oxygens_on_Si": 0.1, "share_of_its_oxygens_on_Hf": 0.48}, "W": {"effective_coordination_number": 4.17, "oxygen_bond_angstrom": 1.808, "share_of_its_oxygens_on_Si": 0.44, "share_of_its_oxygens_on_Hf": 0.22}}, "Si_O_Si_bridges": 44, "oxygens_on_one_Si": 8, "O_O_bonds": 0}, "structure_from_the_learned_potentials": {"cell_angstrom": [10.5, 10.5, 30.0], "elements": "O O O O O O Si O Si Si Si O O O O O Si Si Si O O O O O O Si Si Si O O O Si O O O O Si O O O O Si O O O O Si Si O O Si Si O O Si O O O O O Si Si Si Si O O O Si O O O Si O O Hf O O Hf Hf Hf O O O Hf O O O O Hf O O O Hf O O Hf O O O O Hf O Hf O O Hf O O O O O O Hf Hf Hf O Hf Hf O O O Hf Hf O Hf O O O Hf O Hf O O O O O O O O Hf Hf O O Hf V V V V O V O O O O V O O O W O O O O O W O O O O O O O O", "tags": "01000110010010111010110110011101111010000110111101110000110000011010101022221112112112212212212122211122122221112211111112221112121121212122221111111111111111111111111111111", "positions_angstrom": [[2.609, 7.785, 8.094], [7.132, 4.746, 11.013], [5.663, 5.964, 8.311], [4.306, 8.141, 6.145], [8.296, 1.01, 5.982], [7.002, 7.112, 12.008], [7.978, 0.778, 10.863], [8.242, 5.737, 7.306], [5.286, 4.387, 8.244], [9.974, 4.342, 11.615], [10.488, 8.053, 6.259], [6.395, 3.799, 7.235], [2.952, 2.353, 11.52], [2.153, 3.563, 5.525], [5.32, 3.627, 9.632], [1.164, 9.762, 9.327], [2.388, 3.851, 11.359], [8.825, 5.439, 5.819], [1.289, 8.189, 8.939], [3.838, 4.085, 7.582], [4.683, 1.008, 10.064], [3.511, 4.768, 12.047], [0.274, 1.742, 5.815], [7.588, 2.256, 10.242], [2.89, 8.987, 13.628], [6.728, 1.001, 6.312], [0.624, 3.317, 6.06], [4.124, 9.516, 12.736], [7.829, 6.854, 9.575], [6.938, 10.245, 10.112], [6.477, 1.127, 7.94], [5.737, 0.241, 9.101], [0.998, 4.138, 12.145], [4.688, 6.502, 13.376], [5.637, 2.674, 11.932], [6.797, 8.0, 7.33], [0.781, 3.423, 9.179], [1.538, 8.068, 5.742], [9.853, 0.628, 8.01], [2.889, 5.972, 6.07], [6.051, 10.086, 5.888], [3.338, 5.652, 13.385], [1.016, 1.854, 9.503], [4.785, 4.361, 5.166], [4.37, 0.59, 12.718], [2.09, 4.172, 9.796], [4.399, 1.663, 11.529], [0.144, 0.506, 9.39], [9.567, 6.902, 5.521], [9.987, 3.922, 10.027], [6.02, 7.365, 13.24], [7.87, 6.177, 11.041], [9.976, 4.324, 5.49], [4.895, 9.647, 8.21], [7.15, 6.618, 8.123], [6.222, 2.207, 5.328], [3.157, 4.875, 14.777], [1.412, 7.472, 10.398], [7.487, 4.775, 5.056], [0.604, 3.731, 7.614], [3.409, 4.463, 6.048], [5.507, 8.925, 6.892], [6.265, 3.812, 5.614], [6.484, 3.334, 10.708], [6.853, 7.005, 14.593], [0.049, 7.833, 7.911], [9.513, 0.389, 10.534], [2.859, 7.511, 6.51], [9.364, 5.87, 11.609], [9.984, 9.557, 5.91], [8.598, 6.517, 16.029], [9.77, 0.587, 6.403], [8.837, 3.581, 22.93], [1.844, 8.832, 22.936], [7.087, 10.245, 23.415], [3.587, 1.186, 24.944], [3.399, 5.731, 17.538], [5.202, 8.729, 20.817], [7.097, 0.637, 19.36], [5.339, 2.333, 24.518], [9.237, 7.205, 19.832], [4.505, 7.966, 16.576], [3.592, 8.877, 24.895], [7.987, 2.346, 13.784], [6.358, 1.637, 14.858], [1.84, 6.11, 23.127], [7.09, 6.436, 24.939], [0.066, 4.747, 21.228], [7.089, 4.995, 23.414], [1.84, 3.582, 22.932], [8.617, 4.113, 15.802], [5.342, 3.579, 22.931], [3.588, 10.245, 23.418], [1.77, 4.533, 19.192], [8.839, 8.83, 22.933], [3.836, 9.465, 17.894], [0.09, 6.436, 24.941], [5.338, 0.858, 23.129], [7.089, 1.187, 24.94], [8.894, 10.247, 19.404], [0.122, 5.797, 19.247], [3.37, 4.599, 21.228], [8.838, 2.333, 24.515], [3.59, 3.628, 24.889], [5.399, 5.575, 19.13], [1.841, 7.581, 24.519], [1.839, 0.86, 23.128], [0.088, 1.188, 24.942], [3.591, 6.434, 24.94], [7.332, 2.337, 20.148], [3.609, 9.96, 21.311], [3.56, 3.106, 16.812], [0.089, 10.247, 23.418], [3.589, 4.995, 23.413], [8.746, 3.513, 20.831], [9.091, 3.402, 12.57], [3.402, 5.89, 19.717], [1.73, 3.379, 20.83], [0.04, 1.181, 17.671], [7.808, 0.901, 12.464], [2.078, 9.674, 18.954], [5.34, 7.582, 24.515], [1.839, 2.333, 24.517], [0.088, 8.878, 24.893], [8.72, 8.833, 20.826], [7.322, 4.951, 21.278], [6.939, 7.66, 20.727], [8.839, 0.857, 23.127], [2.117, 8.668, 20.875], [5.337, 8.83, 22.93], [7.316, 6.033, 19.609], [7.012, 10.078, 21.228], [5.34, 6.107, 23.125], [0.241, 9.711, 21.135], [7.087, 8.878, 24.89], [3.698, 7.356, 21.258], [7.089, 3.629, 24.891], [6.886, 4.289, 14.035], [0.086, 3.629, 24.888], [0.089, 4.997, 23.414], [8.84, 7.582, 24.518], [8.84, 6.109, 23.127], [1.6, 7.04, 19.843], [0.583, 0.665, 19.554], [10.206, 5.123, 16.002], [2.769, 4.419, 16.465], [7.269, 5.238, 15.34], [5.246, 6.699, 17.454], [5.298, 10.111, 19.154], [8.256, 8.164, 15.427], [3.456, 8.97, 11.311], [0.2, 6.185, 17.332], [2.192, 1.698, 19.946], [5.909, 5.292, 16.397], [6.2, 0.45, 16.027], [1.04, 3.953, 16.376], [4.565, 0.226, 16.512], [0.485, 9.091, 12.417], [1.88, 8.179, 12.126], [10.309, 2.194, 20.619], [2.025, 6.592, 13.054], [0.14, 5.682, 14.6], [7.122, 0.981, 17.374], [6.768, 7.285, 17.877], [10.221, 0.29, 16.135], [8.831, 4.682, 19.13], [9.336, 9.263, 16.544], [9.02, 8.4, 14.086], [9.347, 1.342, 14.944], [5.56, 8.898, 13.133], [1.262, 10.333, 15.574], [4.316, 7.81, 18.987], [6.913, 9.46, 15.558]]}, "structure_after_r2SCAN": {"cell_angstrom": [10.5, 10.5, 30.0], "elements": "O O O O O O Si O Si Si Si O O O O O Si Si Si O O O O O O Si Si Si O O O Si O O O O Si O O O O Si O O O O Si Si O O Si Si O O Si O O O O O Si Si Si Si O O O Si O O O Si O O Hf O O Hf Hf Hf O O O Hf O O O O Hf O O O Hf O O Hf O O O O Hf O Hf O O Hf O O O O O O Hf Hf Hf O Hf Hf O O O Hf Hf O Hf O O O Hf O Hf O O O O O O O O Hf Hf O O Hf V V V V O V O O O O V O O O W O O O O O W O O O O O O O O", "tags": "01000110010010111010110110011101111010000110111101110000110000011010101022221112112112212212212122211122122221112211111112221112121121212122221111111111111111111111111111111", "positions_angstrom": [[2.609, 7.785, 8.094], [7.083, 4.756, 11.097], [5.663, 5.964, 8.311], [4.306, 8.141, 6.145], [8.296, 1.01, 5.982], [7.083, 7.144, 12.039], [7.967, 0.794, 10.901], [8.242, 5.737, 7.306], [5.286, 4.387, 8.244], [9.948, 4.268, 11.638], [10.488, 8.053, 6.259], [6.395, 3.799, 7.235], [2.914, 2.294, 11.523], [2.153, 3.563, 5.525], [5.324, 3.635, 9.636], [1.143, 9.749, 9.349], [2.356, 3.794, 11.364], [8.825, 5.439, 5.819], [1.288, 8.184, 8.938], [3.838, 4.085, 7.582], [4.673, 1.007, 10.057], [3.491, 4.703, 12.036], [0.274, 1.742, 5.815], [7.57, 2.275, 10.305], [2.929, 8.943, 13.629], [6.728, 1.001, 6.312], [0.624, 3.317, 6.06], [4.168, 9.479, 12.747], [7.828, 6.817, 9.585], [6.928, 10.266, 10.134], [6.477, 1.127, 7.94], [5.736, 0.244, 9.1], [0.973, 4.064, 12.168], [4.712, 6.487, 13.231], [5.583, 2.67, 11.949], [6.797, 8.0, 7.33], [0.766, 3.4, 9.177], [1.538, 8.068, 5.742], [9.853, 0.628, 8.01], [2.889, 5.972, 6.07], [6.051, 10.086, 5.888], [3.37, 5.633, 13.336], [1.025, 1.834, 9.491], [4.785, 4.361, 5.166], [4.382, 0.556, 12.714], [2.063, 4.155, 9.811], [4.376, 1.633, 11.531], [0.13, 0.502, 9.394], [9.567, 6.902, 5.521], [9.966, 3.853, 10.049], [6.055, 7.341, 13.242], [7.879, 6.157, 11.058], [9.976, 4.324, 5.49], [4.895, 9.647, 8.21], [7.15, 6.618, 8.123], [6.222, 2.207, 5.328], [3.257, 4.911, 14.765], [1.436, 7.466, 10.398], [7.487, 4.775, 5.056], [0.604, 3.731, 7.614], [3.409, 4.463, 6.048], [5.507, 8.925, 6.892], [6.265, 3.812, 5.614], [6.449, 3.344, 10.749], [6.817, 6.878, 14.621], [0.049, 7.833, 7.911], [9.502, 0.418, 10.548], [2.859, 7.511, 6.51], [9.366, 5.806, 11.62], [9.984, 9.557, 5.91], [8.6, 6.416, 16.064], [9.77, 0.587, 6.403], [8.869, 3.063, 23.124], [1.876, 8.314, 23.131], [7.12, 9.728, 23.609], [3.62, 0.668, 25.138], [3.447, 5.34, 17.65], [5.24, 8.247, 21.015], [7.16, 0.164, 19.542], [5.371, 1.815, 24.712], [9.254, 6.702, 20.064], [4.606, 7.652, 16.798], [3.625, 8.359, 25.089], [7.999, 2.284, 13.884], [6.454, 1.453, 15.059], [1.873, 5.592, 23.321], [7.122, 5.919, 25.133], [0.103, 4.265, 21.418], [7.121, 4.478, 23.608], [1.872, 3.064, 23.127], [8.7, 4.022, 15.69], [5.374, 3.061, 23.125], [3.621, 9.727, 23.613], [1.79, 4.073, 19.366], [8.871, 8.312, 23.127], [3.902, 9.11, 18.098], [0.123, 5.919, 25.136], [5.37, 0.341, 23.324], [7.122, 0.669, 25.134], [8.938, 9.741, 19.558], [0.14, 5.318, 19.433], [3.399, 4.131, 21.396], [8.87, 1.816, 24.709], [3.623, 3.11, 25.083], [5.43, 5.164, 19.28], [1.874, 7.063, 24.713], [1.872, 0.342, 23.323], [0.121, 0.67, 25.136], [3.623, 5.917, 25.134], [7.39, 1.826, 20.391], [3.642, 9.464, 21.5], [3.666, 2.862, 16.543], [0.122, 9.729, 23.612], [3.622, 4.478, 23.607], [8.799, 3.021, 21.027], [9.07, 3.357, 12.632], [3.42, 5.425, 19.876], [1.769, 2.911, 21.01], [0.061, 0.873, 17.875], [7.805, 0.89, 12.513], [2.105, 9.23, 19.143], [5.372, 7.064, 24.709], [1.872, 1.815, 24.711], [0.121, 8.36, 25.087], [8.755, 8.352, 21.018], [7.347, 4.443, 21.477], [6.967, 7.163, 20.968], [8.871, 0.339, 23.321], [2.142, 8.19, 21.057], [5.37, 8.313, 23.124], [7.351, 5.546, 19.844], [7.062, 9.587, 21.413], [5.372, 5.59, 23.319], [0.27, 9.235, 21.331], [7.119, 8.361, 25.084], [3.731, 6.867, 21.426], [7.122, 3.112, 25.085], [6.825, 4.148, 14.108], [0.119, 3.111, 25.082], [0.121, 4.479, 23.609], [8.872, 7.064, 24.712], [8.872, 5.591, 23.322], [1.62, 6.571, 20.018], [0.616, 0.2, 19.713], [10.289, 4.954, 16.046], [2.886, 4.218, 16.374], [7.278, 5.158, 15.348], [5.321, 6.368, 17.686], [5.365, 9.663, 19.361], [8.322, 8.032, 15.401], [3.512, 8.929, 11.322], [0.099, 5.822, 17.538], [2.226, 1.239, 20.102], [6.024, 5.081, 16.515], [6.251, 0.238, 16.203], [1.151, 3.788, 16.32], [4.638, -0.069, 16.746], [0.535, 9.084, 12.43], [1.915, 8.155, 12.126], [10.355, 1.703, 20.827], [2.037, 6.556, 13.04], [0.272, 5.75, 14.778], [7.185, 0.667, 17.578], [6.818, 6.939, 18.167], [10.29, 0.224, 16.2], [8.854, 4.192, 19.33], [9.482, 9.118, 16.429], [8.994, 8.208, 14.001], [9.376, 1.31, 15.07], [5.6, 8.882, 13.204], [1.343, 10.413, 15.586], [4.309, 7.403, 19.174], [6.963, 9.268, 15.674]]}, "run_times": ["melt and quench of 2 cells with the learned potential PET-MAD, 64 runs (173 atoms): 3,516 to 6,441 s each on 4 vCPUs (AMD EPYC).", "r²SCAN relaxation, 128 runs (173 atoms): 107 to 1,546 s each on 16 vCPUs (AMD EPYC, Intel Xeon).", "HSE06 single point, 4 runs (173 atoms): 647 to 3,188 s each on 16 vCPUs (AMD EPYC, Intel Xeon)."]}